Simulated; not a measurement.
{"formula": "MgH2Cl2", "space_group": "C2/m", "property": "spin–orbit splittings at the band edges", "method": {"name": "r²SCAN with spin–orbit coupling", "program": "dft", "known_error": "In our tests on 11 semiconductors with no atom heavier than tellurium, r²SCAN's split-off energies were typically 5% under the measured ones (in Carrier and Wei, arXiv:cond-mat/0403409), while its gaps are usually too narrow, and its spin splittings have had only one test against measurement (Sakano et al., arXiv:1205.3005)."}, "notes": ["The bands, and so the gap, were made self-consistent with spin–orbit coupling, with no atom moved.", "The crystal has an inversion, which with time reversal keeps every level twofold, so no band's spins are split.", "Coordinates of k are in the reciprocal axes of the conventional cell.", "The remaining notes are on the crystal's structure and ground state.", "The gap in r²SCAN+rVV10 is typically 20 to 30% too narrow, by our tests."], "values": {"r²SCAN_gap_without_the_coupling_eV": 7.1, "r²SCAN_gap_with_the_coupling_eV": 7.06, "valence_top_at": "zone-boundary point k = (0, 0, 0.5)", "conduction_bottom_at": "zone-boundary point k = (0, 0, 0.5)", "valence_split_off_energy_eV": 0.13, "valence_spin_splitting_meV": 0, "valence_spin_splitting_coefficient_α_eV_Å": 0, "conduction_spin_splitting_meV": 0, "conduction_spin_splitting_coefficient_α_eV_Å": 0}, "structure": {"cell": {"a": 6.267, "b": 3.621, "c": 8.261, "beta": 90.77}, "sites": [["Mg", "2a", 0, 0, 0], ["H", "4i", 0.056, 0, 0.5156], ["Cl", "4i", 0.3305, 0, 0.8341]], "relaxed_in": "r²SCAN+rVV10", "starting_structure": "a calculated one from the Alexandria database"}, "ground_state": {"method": "r²SCAN+rVV10", "program": "dft", "energy_above_hull_meV_per_atom": 8, "magnetic_order": "none"}, "notes_on_the_results": {"notes": ["Without the coupling, the valence edge at the zone-boundary point k = (0, 0, 0.5) has three levels within 49 meV. With it, the second pair of levels there lies 31 meV lower than the first, and the third 149 meV lower. That fits one threefold level which the crystal field has split, with a split-off energy of 126 meV, though the levels' orbitals weren't examined.", "Without the coupling, the conduction edge isn't a threefold level that lies clear of the other bands, so it gets no split-off energy."]}, "run_times": {"this_property": ["r²SCAN single point, 2 runs (5 atoms): 3 s (120 k-points) and 6 s (400 k-points) on 4 vCPUs (AMD EPYC).", "r²SCAN single point with band energies, 2 runs (5 atoms, 120 k-points): 3 s (bands at 28 k-points) and 7 s (bands at 164 k-points) on 4 vCPUs (AMD EPYC).", "r²SCAN+SOC single point with band energies (5 atoms, 120 k-points, with a search for the band edges over many further k-points): 7 s on 16 vCPUs (Intel Xeon).", "Together these used 3.1 vCPU-minutes."]}}